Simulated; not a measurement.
{"formula": "CsS2IO8", "space_group": "C2/m", "property": "band gap", "method": {"name": "HSE06, without phonons or spin–orbit coupling, but for the values that name the coupling", "program": "dft", "known_error": "In our tests on crystals other than halides to which it gave 4 to 6 eV, HSE06 missed 14 measured band gaps by 0.4 eV on average, nearly always too narrow, and 28 edges of absorption by as much, either way."}, "notes": ["HSE06's band edges were sought on its k-mesh, at points where the ground state's bands lie at or near their edges, and where its own levels pointed to a narrower gap. So a place that symmetry doesn't fix is usually taken from those bands, and is only rough.", "The change that spin–orbit coupling makes to the gap is from HSE06 made self-consistent with it.", "Coordinates of k are in the reciprocal axes of the conventional cell."], "values": {"band_gap_eV": 4.08, "gap_type": "indirect", "valence_top_at": "near k = (0, 0.56, 0)", "conduction_bottom_at": "zone-boundary point k = (0, 0, 0.5)", "least_direct_gap_eV": 4.29, "least_direct_gap_at": "near k = (0, 0.5, 0)", "band_gap_with_spin_orbit_eV": 4.05, "least_direct_gap_with_spin_orbit_eV": 4.29}, "structure": {"cell": {"a": 10.253, "b": 5.247, "c": 9.277, "beta": 114.6}, "sites": [["Cs", "2a", 0, 0, 0], ["S", "4i", 0.405, 0, 0.261], ["I", "2c", 0, 0, 0.5], ["O", "4i", 0.2916, 0, 0.3137], ["O", "4i", 0.3647, 0, 0.0921], ["O", "8j", 0.0064, 0.2709, 0.33]], "relaxed_in": "r²SCAN", "starting_structure": "a calculated one from the Alexandria database"}, "ground_state": {"method": "r²SCAN", "program": "dft", "energy_above_hull_meV_per_atom": 0, "band_gap_eV": 3.07, "band_gap_with_spin_orbit_eV": 3.03, "magnetic_order": "none"}, "run_times": {"this_property": ["HSE06 single point with band energies, 2 runs (12 atoms): 10 s (24 k-points, bands at 7 k-points) and 11 s (25 k-points, bands at 3 k-points) on 16 vCPUs (AMD EPYC).", "HSE06+SOC single point with band energies (12 atoms, 25 k-points, bands at 3 k-points): 59 s on 16 vCPUs (AMD EPYC).", "Together these used 21 vCPU-minutes."]}}